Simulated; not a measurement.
{"formula": "Cs3WF7", "space_group": "P4/mbm", "property": "relaxed structure and formation energy", "method": {"name": "r²SCAN+U (U = 3 eV on W)", "program": "dft", "known_error": "On oxides and halides with a U in our tests, it missed measured formation enthalpies by 0.03 eV per atom and volumes by 1% on average. Its competing phases and elements may have used any of our builds. Put on one zero, their energies agreed within 0.13 meV per atom in nine of ten, but about one magnetic run in fifty ended in another state."}, "notes": ["A learned potential took the relaxation's first steps, and DFT finished it. No distortion of lower symmetry was looked for, except any that an order of spins or orbitals brings, so the crystal may be unstable against one.", "The values with spin–orbit coupling rest on a further run, with no atom moved and the spins started along c. All the others leave it out.", "The hull is built from a list of measured and predicted phases of these elements, in the same method. Most of those were relaxed by a learned potential and then loosely by DFT, which in a few left the potential's cell as it was.", "The energies of the metals with a U, and of O₂, F₂ and Cl₂, each have a shift that is fitted to measured formation enthalpies.", "In our tests on fluorides of Cr and Co, the method favoured the metal's higher valence by about 0.2 eV per metal atom, which bears on the energy above the hull.", "A label such as Cs1 counts that element's sites, in the structure's order.", "The formation energy is relative to bcc Cs, W's fitted energy and F₂'s fitted energy.", "Our list of phases has no other structure of this formula, so none was compared.", "The formation energy isn't corrected for spin–orbit coupling.", "The gap in r²SCAN+U may be too narrow, but a U on Mo or W can also open a gap in a crystal that is really a metal.", "The magnetic orders were compared without spin–orbit coupling, which is strong on W, and can change which is lowest.", "r²SCAN+U can choose the wrong magnetic order, or give one to a crystal that really has none."], "caution": "Some of these results are doubtful; see the notes after them.", "values": {"formation_energy_eV_per_atom": -2.962, "energy_above_hull_meV_per_atom": 4, "band_gap_eV": 2.36, "gap_is_direct": true, "least_direct_gap_eV": 2.36, "density_g_per_cm3": 5.12, "volume_Å3_per_atom": 21.08, "magnetic_order": "ferromagnetic", "kind_of_order_is_decided_in_this_method": false, "net_moment_μB_per_formula_unit": 2.0, "band_gap_with_spin_orbit_eV": 2.26, "dimensions_of_bonding": 3, "is_polar": false, "nearest_neighbours_Å": {"W–F": 1.96, "Cs–F": 2.96}, "neighbours": {"Cs1": "14 F (4 at 3.14, 2 at 3.28 and 8 at 3.72 Å)", "Cs2": "10 F at 2.96 to 3.29 Å", "W": "6 F (2 at 1.96 and 4 at 1.99 Å) [WF₆ octahedron, angles 82 to 98°]", "F1": "6 Cs (4 at 3.06 and 2 at 3.28 Å)", "F2": "1 W at 1.96 Å and 4 Cs (2 at 3.14 and 2 at 3.29 Å)", "F3": "1 W at 1.99 Å and 5 Cs (1 at 2.96, 2 at 3.17 and 2 at 3.72 Å)"}, "shortest_distances_of_other_pairs_Å": {"Cs–W": 3.99}, "lowest_mixture_of_other_formulas": [{"formula": "Cs2WF6", "space_group": "P-3m1", "share_of_atoms": 0.818, "formation_energy_eV_per_atom": -2.988, "structure_is_from": "our own calculations"}, {"formula": "CsF", "space_group": "Fm-3m", "share_of_atoms": 0.182, "formation_energy_eV_per_atom": -2.867, "structure_is_from": "the Materials Project"}], "energy_above_that_mixture_meV_per_atom": 4}, "structure": {"cell": {"a": 8.414, "c": 6.552}, "sites": [["Cs", "2a", 0, 0, 0], ["Cs", "4h", 0.1913, 0.6913, 0.5], ["W", "2d", 0, 0.5, 0], ["F", "2b", 0, 0, 0.5], ["F", "4g", 0.1645, 0.6645, 0], ["F", "8k", 0.39, 0.89, 0.2282]], "relaxed_in": "r²SCAN+U (U = 3 eV on W)", "before_relaxation": {"source": "a calculated one from the Alexandria database", "space_group": "P4/mbm", "cell": {"a": 8.767, "c": 6.463}, "sites": [["Cs", "2a", 0, 0, 0], ["Cs", "4h", 0.1942, 0.6942, 0.5], ["W", "2d", 0, 0.5, 0], ["F", "2b", 0, 0, 0.5], ["F", "4g", 0.1613, 0.6613, 0], ["F", "8k", 0.3851, 0.8851, 0.2218]]}}, "notes_on_the_results": {"notes": ["The lowest orders that were compared lie within 1 meV per magnetic atom of each other, so in this method the crystal would order only below about 10 K, if at all, unless other pairs of spins couple more strongly.", "The relaxed crystal is itself among the listed phases, one built by analogy with a form of Cs₃CrF₇.", "The magnetic order is undecided, since the lowest states are too close to rank with confidence.", "Occupations of the d shells' natural orbitals, out of 1 for each spin, with U = 3 eV on W: W, majority 0.99, 0.98, 0.28, 0.27, 0.20 and minority 0.26, 0.25, 0.17, 0.14 × 2.", "The electrons with a U may settle in several states, and this is the lowest that a search found in this cell.", "The band gap is direct, at Z. Both edges of the gap belong to the majority spin."]}, "run_times": {"relaxation_and_ground_state": ["The learned potential PET-MAD, first guess at the structure, which DFT may not use (22 atoms): 15 s on 4 vCPUs (AMD EPYC).", "r²SCAN+U single point, 9 runs: from 9 s (22 atoms, 3×3×3 k-mesh, light settings) to 24 s (44 atoms, 8 k-points, spin-polarised, light settings) on 4 vCPUs, summing to 2.6 min.", "r²SCAN+U single point, 4 runs (spin-polarised): from 8 s (44 atoms, 8 k-points, light settings) to 20 s (22 atoms, 96 k-points) on 16 vCPUs (AMD EPYC), summing to 50 s.", "r²SCAN+U search for the lowest filling of the orbitals, 2 runs (22 atoms, 8 k-points, spin-polarised, light settings): 19 s to 14 min each on 4 vCPUs.", "r²SCAN+U relaxation (22 atoms, 24 k-points, spin-polarised, 5 steps): 17 s on 16 vCPUs (AMD EPYC).", "r²SCAN+U single point with band energies, 3 runs (22 atoms, spin-polarised): from 8 s (3×3×3 k-mesh, bands at 13 k-points) to 66 s (96 k-points, bands at 60 k-points) on 16 vCPUs, summing to 88 s.", "r²SCAN+U+SOC single point with band energies (22 atoms, 3×3×3 k-mesh, bands at 13 k-points): 22 s on 16 vCPUs (AMD EPYC).", "Together these used 2.0 vCPU-hours."]}}